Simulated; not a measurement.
{"material": "amorphous SiO₂/largely crystalline HfO₂ with an oxide layer of 75% Lu and 25% W", "family": "dipole layers between amorphous silica and largely crystalline hafnia", "design": {"dopant": "W", "codopant": "Lu", "share": 75}, "added_cations_1e14_per_cm2": {"Lu": 5.44, "W": 1.81}, "method": "Learned potentials made this structure. NEP89 quenched the two films, and PET-MAD relaxed them, and then, with every mass set to 25 u, melted the middle of the stack at 5000 K, held it at 3200 K for 4.5 ps, cooled it to 1400 K in 9 ps and then to 100 K, and relaxed it. r²SCAN at 500 eV (PAW, Γ point, dipole correction) then relaxed it for up to 12 steps, towards 0.12 eV/Å. Atoms tagged 0 stayed where the potentials put them, and those tagged 2 moved as one body. The undoped stacks' and crystalline oxides' values were calculated beforehand in the DFT code, with the same PAW files. A threshold shift is the vacuum step of a blank, which is the same stack with a layer of HfO₂, less this stack's.", "check_against_measurements": "This method missed its check: for six elements, differences between mean shifts were 0.32 V off, where 0.25 was allowed and predicting no change gives 0.44. That supports a large change's direction, and not its size. The other quantities are unchecked. No measured shift was compared for Lu. No measured shift was compared for W.", "limits": "There is no silicon channel, gate metal or fixed charge, and the layer was put at the interface by hand. The potentials have no explicit long-range electrostatics. PET-MAD's energies favour large dipoles more than r²SCAN's do, so it probably exaggerates differences between layers. The slab's free faces can set its gap. The melt's height is fixed by an assumed volume for each oxide, which the added thickness mostly repeats.", "note": "This is one small glass. Its step scatters from glass to glass by 0.6 to 1.2 V, depending on the layer, so only the mean of many is a prediction. A state's shares are as the DFT code divides it among the atoms, and another division would give other shares.", "zero_of_the_shifts": "The blank only adds HfO₂ to HfO₂, which should shift nothing, yet its vacuum step lies 0.26 ± 0.05 V from that of the stack with no layer, for an unknown cause. So the zero of these shifts is unsure by about that much, and those from the blank were mostly more negative than the measured ones. This layer's mean shift is negative from the blank and positive from the stack with no layer, so the calculation doesn't show which way it moves a threshold.", "threshold_shift_of_all_cells_V": {"mean": -0.104, "standard_error": 0.07, "cells": 127, "mean_from_the_stack_with_no_layer": 0.164}, "r2SCAN": {"vacuum_step_hafnia_less_silica_eV": -1.764, "slab_gap_eV": 3.317, "highest_filled_state_shares": {"O": 0.88, "Si": 0.01, "Hf": 0.0, "Lu": 0.11, "W": 0.0}, "lowest_empty_state_shares": {"O": 0.42, "Si": 0.01, "Hf": 0.02, "Lu": 0.01, "W": 0.54}, "threshold_shift_V": -0.06, "largest_force_left_eV_per_angstrom": 0.096, "dopants": {"Lu": {"effective_coordination_number": 4.73, "oxygen_bond_angstrom": 2.153, "share_of_its_oxygens_on_Si": 0.22, "share_of_its_oxygens_on_Hf": 0.61}, "W": {"effective_coordination_number": 4.3, "oxygen_bond_angstrom": 1.809, "share_of_its_oxygens_on_Si": 0.11, "share_of_its_oxygens_on_Hf": 0.44}}, "Si_O_Si_bridges": 44, "oxygens_on_one_Si": 8, "O_O_bonds": 0}, "structure_from_the_learned_potentials": {"cell_angstrom": [10.5, 10.5, 29.0], "elements": "O Si O O O O O O Si Si O O O Si O O O Si O O Si O O O Si Si O Si Si Si Si O O O O O O Si Si O Si O Si O O O O O Si Si O O O Si O O O Si O O Si O Si O O Si Si O O O O O Hf O O O Hf O O O O O O O O O Hf O Hf O O O O O O O Hf O O O O O Hf O Hf O O O Hf O Hf Hf Hf O O O Hf O Hf Hf O O O Hf Hf O Hf O Hf O O Hf O O O Hf O Hf Hf Hf O Hf O O O O Lu O O O O O O Lu W O O O Lu O O Lu W O Lu O Lu", "tags": "11000011000111110101000110110001100010001001010111000100100101010110100021211122221122221212212211122111121222221212111121122122212211111212211111111111111111111111111", "positions_angstrom": [[0.182, 4.177, 11.841], [0.838, 1.137, 9.139], [7.84, 9.416, 5.485], [8.157, 5.403, 7.274], [1.144, 0.239, 5.732], [3.814, 4.537, 5.472], [6.299, 9.123, 13.265], [6.63, 0.97, 9.588], [5.002, 1.686, 6.007], [2.759, 5.348, 6.435], [5.724, 2.92, 5.261], [1.157, 0.494, 14.909], [6.529, 8.987, 10.433], [6.467, 9.52, 14.841], [8.138, 4.568, 12.136], [4.871, 4.417, 11.917], [7.448, 3.324, 8.783], [9.479, 5.047, 11.258], [1.737, 1.59, 7.854], [4.371, 10.176, 9.763], [8.158, 5.497, 5.647], [0.932, 2.723, 5.534], [3.029, 6.828, 5.853], [9.225, 4.946, 9.682], [9.826, 8.134, 11.468], [9.995, 9.21, 8.537], [9.704, 8.493, 9.908], [1.229, 3.033, 11.385], [6.322, 9.556, 6.051], [4.019, 7.942, 6.469], [8.679, 4.283, 8.325], [5.297, 5.828, 9.814], [9.831, 6.533, 11.652], [1.177, 5.092, 6.334], [6.14, 9.698, 7.669], [0.122, 8.522, 5.489], [1.167, 6.519, 16.734], [4.744, 5.787, 8.331], [5.435, 4.437, 5.716], [9.903, 0.354, 8.587], [5.013, 6.006, 11.416], [5.652, 0.36, 5.391], [0.051, 3.935, 6.112], [5.005, 3.174, 9.645], [9.838, 3.474, 7.506], [4.068, 1.736, 11.51], [8.956, 8.503, 7.525], [1.945, 0.377, 10.114], [3.389, 0.333, 10.889], [6.169, 2.362, 8.886], [4.578, 7.365, 7.906], [5.369, 8.294, 5.637], [9.338, 4.465, 5.158], [6.871, 8.385, 11.926], [8.583, 6.984, 5.247], [2.973, 9.179, 6.378], [0.396, 2.332, 10.139], [1.333, 9.26, 6.335], [5.412, 1.902, 7.552], [2.584, 3.711, 10.735], [9.041, 8.372, 5.903], [8.45, 8.586, 12.179], [1.845, 1.586, 6.234], [0.657, 8.732, 12.029], [5.596, 4.886, 7.278], [4.128, 3.289, 10.981], [5.936, 10.016, 9.302], [3.397, 1.702, 5.824], [3.24, 10.081, 12.332], [3.217, 5.222, 8.018], [0.969, 8.95, 7.892], [6.674, 5.241, 5.017], [6.399, 7.784, 23.556], [1.293, 2.688, 20.223], [10.356, 6.045, 23.93], [9.211, 6.093, 20.37], [7.909, 9.256, 17.425], [9.307, 2.468, 20.116], [2.298, 9.541, 23.977], [5.102, 9.533, 23.926], [2.616, 4.286, 22.153], [10.397, 4.297, 21.966], [4.217, 9.506, 20.222], [4.008, 3.997, 18.256], [2.298, 6.035, 23.971], [7.872, 0.787, 22.166], [6.398, 0.784, 23.553], [7.544, 9.538, 23.983], [0.098, 4.352, 19.861], [10.403, 0.788, 21.97], [6.333, 6.833, 11.966], [10.348, 2.548, 23.921], [2.622, 0.786, 22.162], [1.156, 6.115, 19.601], [5.153, 7.778, 21.968], [7.875, 7.791, 22.172], [2.647, 9.628, 18.698], [9.713, 2.703, 16.518], [4.066, 2.483, 15.729], [5.145, 4.283, 21.96], [2.292, 2.54, 23.972], [4.015, 2.537, 20.324], [5.311, 1.074, 16.601], [1.458, 0.854, 18.394], [2.604, 2.492, 18.787], [10.405, 7.802, 21.977], [3.997, 0.893, 18.201], [7.869, 4.292, 22.16], [3.736, 6.035, 22.443], [7.539, 2.537, 23.972], [8.987, 6.041, 22.456], [1.148, 4.29, 23.55], [2.767, 5.86, 18.126], [5.151, 0.78, 21.965], [9.152, 5.087, 14.829], [5.101, 6.029, 23.922], [5.066, 7.609, 19.85], [1.346, 9.567, 20.273], [10.483, 7.891, 19.826], [7.776, 6.211, 18.838], [5.097, 2.536, 23.919], [9.062, 7.683, 18.24], [6.54, 0.171, 18.075], [1.154, 7.791, 23.56], [1.149, 0.79, 23.555], [3.903, 5.881, 20.152], [3.738, 9.536, 22.449], [7.544, 6.034, 23.981], [8.982, 2.541, 22.446], [6.497, 2.631, 16.756], [10.354, 9.549, 23.941], [3.732, 2.537, 22.442], [6.599, 2.708, 19.654], [2.551, 9.377, 16.559], [9.241, 9.551, 20.326], [5.105, 4.231, 16.372], [6.64, 8.017, 18.694], [6.394, 4.285, 23.548], [10.445, 0.681, 19.802], [8.991, 9.541, 22.461], [2.623, 7.789, 22.165], [5.38, 4.265, 19.823], [8.452, 2.466, 14.072], [3.738, 5.632, 16.375], [1.64, 2.215, 12.683], [1.427, 4.079, 18.045], [10.4, 4.637, 16.585], [1.641, 7.826, 14.564], [3.584, 7.731, 18.446], [9.16, 4.623, 18.3], [9.196, 0.444, 17.981], [6.335, 5.046, 17.916], [3.691, 6.799, 11.782], [8.189, 2.449, 18.124], [1.111, 8.355, 16.19], [9.934, 9.069, 16.057], [6.454, 5.985, 20.315], [5.028, 10.32, 15.077], [2.806, 1.143, 14.013], [6.372, 4.456, 14.647], [6.798, 8.354, 15.928], [2.46, 8.167, 12.687], [7.979, 4.127, 13.925], [7.589, 0.092, 15.462], [5.488, 0.889, 19.859], [0.984, 8.514, 18.172], [9.745, 0.851, 15.555]]}, "structure_after_r2SCAN": {"cell_angstrom": [10.5, 10.5, 29.0], "elements": "O Si O O O O O O Si Si O O O Si O O O Si O O Si O O O Si Si O Si Si Si Si O O O O O O Si Si O Si O Si O O O O O Si Si O O O Si O O O Si O O Si O Si O O Si Si O O O O O Hf O O O Hf O O O O O O O O O Hf O Hf O O O O O O O Hf O O O O O Hf O Hf O O O Hf O Hf Hf Hf O O O Hf O Hf Hf O O O Hf Hf O Hf O Hf O O Hf O O O Hf O Hf Hf Hf O Hf O O O O Lu O O O O O O Lu W O O O Lu O O Lu W O Lu O Lu", "tags": "11000011000111110101000110110001100010001001010111000100100101010110100021211122221122221212212211122111121222221212111121122122212211111212211111111111111111111111111", "positions_angstrom": [[0.189, 4.368, 11.723], [0.798, 1.169, 9.114], [7.84, 9.416, 5.485], [8.157, 5.403, 7.274], [1.144, 0.239, 5.732], [3.814, 4.537, 5.472], [6.064, 8.911, 13.035], [6.626, 0.936, 9.591], [5.002, 1.686, 6.007], [2.759, 5.348, 6.435], [5.724, 2.92, 5.261], [0.799, 0.232, 14.621], [6.482, 8.872, 10.301], [6.113, 8.946, 14.649], [8.028, 4.284, 11.896], [4.852, 4.353, 11.903], [7.448, 3.324, 8.783], [9.338, 5.048, 11.218], [1.737, 1.59, 7.854], [4.338, 10.176, 9.724], [8.158, 5.497, 5.647], [0.932, 2.723, 5.534], [3.029, 6.828, 5.853], [9.226, 5.018, 9.626], [9.758, 8.102, 11.481], [9.995, 9.21, 8.537], [9.762, 8.473, 9.914], [1.154, 3.156, 11.276], [6.322, 9.556, 6.051], [4.019, 7.942, 6.469], [8.679, 4.283, 8.325], [5.264, 5.776, 9.812], [9.409, 6.543, 11.71], [1.177, 5.092, 6.334], [6.14, 9.698, 7.669], [0.122, 8.522, 5.489], [0.694, 5.656, 16.44], [4.744, 5.787, 8.331], [5.435, 4.437, 5.716], [9.903, 0.354, 8.587], [5.049, 5.938, 11.411], [5.652, 0.36, 5.391], [0.051, 3.935, 6.112], [5.009, 3.112, 9.666], [9.838, 3.474, 7.506], [3.936, 1.694, 11.494], [8.956, 8.503, 7.525], [1.864, 0.381, 10.093], [3.314, 0.283, 10.83], [6.182, 2.337, 8.888], [4.578, 7.365, 7.906], [5.369, 8.294, 5.637], [9.338, 4.465, 5.158], [6.858, 8.283, 11.776], [8.583, 6.984, 5.247], [2.973, 9.179, 6.378], [0.35, 2.415, 10.047], [1.333, 9.26, 6.335], [5.412, 1.902, 7.552], [2.569, 3.738, 10.674], [9.041, 8.372, 5.903], [8.386, 8.74, 12.102], [1.845, 1.586, 6.234], [0.641, 8.52, 12.088], [5.596, 4.886, 7.278], [4.081, 3.244, 10.959], [5.908, 9.998, 9.273], [3.397, 1.702, 5.824], [3.109, 9.986, 12.233], [3.217, 5.222, 8.018], [0.969, 8.95, 7.892], [6.674, 5.241, 5.017], [5.89, 7.008, 23.232], [0.789, 1.889, 19.892], [9.846, 5.269, 23.606], [8.727, 5.326, 20.053], [7.479, 8.548, 17.24], [8.803, 1.682, 19.812], [1.788, 8.765, 23.653], [4.593, 8.757, 23.602], [2.106, 3.51, 21.829], [9.887, 3.521, 21.642], [3.723, 8.751, 19.881], [3.538, 3.25, 17.927], [1.789, 5.259, 23.647], [7.362, 0.011, 21.842], [5.888, 0.008, 23.229], [7.034, 8.762, 23.659], [-0.395, 3.574, 19.544], [9.893, 0.012, 21.646], [6.454, 6.687, 11.85], [9.838, 1.772, 23.596], [2.112, 0.01, 21.838], [0.677, 5.324, 19.315], [4.643, 7.002, 21.644], [7.365, 7.015, 21.848], [2.18, 8.85, 18.324], [9.174, 1.917, 16.24], [3.722, 1.845, 15.378], [4.636, 3.507, 21.636], [1.782, 1.764, 23.648], [3.504, 1.785, 20.004], [4.923, 0.408, 16.309], [1.01, 0.078, 18.077], [2.131, 1.729, 18.462], [9.895, 7.026, 21.653], [3.551, 0.168, 17.836], [7.359, 3.516, 21.836], [3.227, 5.259, 22.119], [7.03, 1.761, 23.648], [8.477, 5.265, 22.132], [0.639, 3.514, 23.226], [2.308, 5.081, 17.816], [4.642, 0.004, 21.641], [8.731, 4.516, 14.636], [4.592, 5.253, 23.598], [4.59, 6.862, 19.527], [0.874, 8.787, 19.922], [10.034, 7.11, 19.502], [7.316, 5.473, 18.536], [4.587, 1.76, 23.595], [8.618, 6.928, 17.919], [6.151, -0.463, 17.846], [0.644, 7.015, 23.236], [0.639, 0.014, 23.23], [3.416, 5.132, 19.833], [3.228, 8.76, 22.124], [7.034, 5.258, 23.657], [8.472, 1.765, 22.122], [6.034, 2.015, 16.528], [9.844, 8.773, 23.617], [3.223, 1.761, 22.118], [6.098, 1.989, 19.363], [2.044, 8.616, 16.178], [8.759, 8.772, 19.997], [4.717, 3.606, 16.05], [6.191, 7.327, 18.422], [5.884, 3.509, 23.224], [10.002, -0.088, 19.499], [8.481, 8.765, 22.136], [2.113, 7.013, 21.841], [4.894, 3.535, 19.507], [7.96, 2.013, 13.675], [3.305, 4.959, 16.084], [1.426, 2.305, 12.583], [0.959, 3.296, 17.751], [9.945, 3.807, 16.278], [1.262, 6.969, 14.254], [3.148, 6.963, 18.102], [8.67, 3.858, 17.99], [8.82, -0.359, 17.683], [5.831, 4.41, 17.618], [3.787, 6.793, 11.851], [7.701, 1.614, 17.841], [0.682, 7.475, 15.862], [9.608, 8.341, 15.622], [5.979, 5.249, 20.01], [4.583, 9.456, 14.979], [2.438, 0.995, 13.769], [5.971, 3.968, 14.389], [6.594, 7.708, 15.584], [2.474, 8.023, 12.84], [7.572, 3.686, 13.602], [7.066, -0.387, 15.34], [4.977, 0.165, 19.554], [0.567, 7.671, 17.844], [9.386, 0.103, 15.287]]}, "run_times": ["melt and quench of 2 cells with the learned potential PET-MAD, 64 runs (167 atoms): 3,317 to 6,830 s each on 4 vCPUs (AMD EPYC).", "r²SCAN relaxation, 128 runs (167 atoms): 148 to 882 s each on 16 vCPUs (AMD EPYC, Intel Xeon).", "HSE06 single point, 4 runs (167 atoms): 535 to 853 s each on 16 vCPUs (AMD EPYC, Intel Xeon)."]}